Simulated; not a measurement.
{"formula": "LaTiTeO6", "space_group": "P312", "property": "magnetic ground state among collinear orders", "method": {"name": "r²SCAN", "program": "dft", "known_error": "On oxides and halides that come out as metals without a U in our tests, it told rightly whether a magnet has a net moment or is an antiferromagnet in 25 of 44, and gave moments to 32 of 38 that have no magnetic order. Its competing phases and elements may have used any of our builds. Put on one zero, their energies agreed within 0.13 meV per atom in nine of ten, but about one magnetic run in fifty ended in another state."}, "notes": ["The moments are spins alone, and a site's is that within a sphere whose radius is about 0.4 of its atom's shortest bond.", "The values with spin–orbit coupling rest on a further run, with no atom moved and the spins started along c. All the others leave it out.", "Without a U, r²SCAN can turn an insulating oxide or halide with moments into a metal.", "r²SCAN can give a metal moments that are too large, or that the real one lacks, and can choose the wrong order."], "caution": "Some of these results are doubtful; see the notes after them.", "values": {"magnetic_order": "antiferromagnetic", "kind_of_order_is_decided_in_this_method": true, "net_moment_μB_per_formula_unit": 0.0, "site_moments_μB": {"Ti": [0.2, -0.2], "Te": [0.1, -0.1], "O": [0.06, -0.06]}, "with_spin_orbit": {"sizes_of_spin_moments_μB": {"Ti": 0.2}}, "without_it_on_the_same_k_points": {"sizes_of_spin_moments_μB": {"Ti": 0.2}}, "list_of_orders": [{"order": "the ground state's order (spins opposed in all of the Ti–Ti pairs at 5.16 Å)", "energy_meV_per_magnetic_atom": -6.2}, {"order": "parallel spins", "energy_meV_per_magnetic_atom": 0}, {"order": "no moments", "energy_meV_per_magnetic_atom": 23}]}, "structure": {"cell": {"a": 5.293, "c": 5.161}, "sites": [["La", "1a", 0, 0, 0], ["Ti", "1d", "1/3", "2/3", 0.5], ["Te", "1f", "2/3", "1/3", 0.5], ["O", "6l", 0.0039, 0.3735, 0.2879]], "relaxed_in": "r²SCAN", "starting_structure": "a calculated one from the Alexandria database"}, "ground_state": {"method": "r²SCAN", "program": "dft", "energy_above_hull_meV_per_atom": 112}, "notes_on_the_results": {"notes": ["By their coarse meshes of k-points, the list's energies can be several meV off.", "Spins are opposed in all of the Ti–Ti pairs at 5.16 Å and in none at 5.29 Å. The spins form alternating (001) layers, 5.2 Å apart.", "This is the lowest state found from seven collinear starts. The list's distances and energies, per Ti, are from rougher runs with fewer k-points, on the structure relaxed from parallel spins. With the full k-points, and relaxed only where that promised a gain, this state lies 6.5 meV per Ti below parallel spins. Relaxing this order promised next to no gain, so its structure is the one to which the parallel start relaxed."]}}